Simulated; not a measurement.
{"formula": "SrAu4Ge3", "space_group": "P4/mmm", "property": "Mössbauer parameters", "of": {"nucleus": "197Au"}, "method": {"name": "r²SCAN", "program": "dft", "known_error": "Those of linear gold(I) were 11 to 38% too small, and those of square-planar gold(III) up to 1.9 mm/s off, most of all where the measured one is near zero."}, "notes": ["Spin–orbit coupling is left out, which can move the gradients at and beside Au. In our tests it moved some heavy elements' by next to nothing, and Bi's in Bi₂Se₃ by over half."], "structure": {"cell": {"a": 4.573, "c": 7.94}, "sites": [["Sr", "1a", 0, 0, 0], ["Au", "4i", 0, 0.5, 0.3131], ["Ge", "1b", 0, 0, 0.5], ["Ge", "2h", 0.5, 0.5, 0.1595]], "relaxed_in": "r²SCAN", "starting_structure": "a calculated one from the Alexandria database"}, "values": {"sites": {"Au": {"isomer_shift_mm_per_s": null, "quadrupole_splitting_mm_per_s": 1.05, "Vzz_1e21_V_per_m2": 9.66, "asymmetry": 0.41, "Vzz_axis": "at right angles to c"}}}, "ground_state": {"method": "r²SCAN", "program": "dft", "energy_above_hull_meV_per_atom": 64, "magnetic_order": "none"}, "notes_on_the_results": {"notes": ["The parameters are for atoms at rest. Velocities are for the γ ray of 77.3 keV. The splitting has the sign of eQVzz, for the ground level's tabulated quadrupole moment Q of +547 mb (Stone, IAEA, INDC(NDS)-0833, 2021).", "At Au the isomer shift comes out as +2.31 mm/s.", "By Löwdin's projections in the DFT code, Au's d orbitals hold 9.64 electrons, and dxy + dx²−y² − (dxz + dyz)/2 − dz² is +0.01, with z along the axis of Vzz. These counts move charge from anions to cations, so they compare only between sites with like neighbours, and to about 0.03 electron. A positive imbalance makes Vzz more positive, but uneven p orbitals, which aren't counted, often outweigh it.", "The isomer shift is against a source in Pt, from the density at the nucleus by a straight line that is fitted to the measured shifts of 12 sites. It misses those by nearly a fifth of their range, so the shift isn't given as a value."]}, "run_times": {"this_property": ["r²SCAN single point with electric field gradients (8 atoms, 2,268 k-points): 68 s on 4 vCPUs (Intel Xeon).", "r²SCAN single point with electric field gradients on a coarser k-mesh as a check (8 atoms, 1,152 k-points): 62 s on 4 vCPUs (Intel Xeon).", "r²SCAN single point (8 atoms, 512 k-points): 17 s on 4 vCPUs (AMD EPYC).", "Together these used 9.8 vCPU-minutes."]}}